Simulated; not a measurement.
{"formula": "PrRh2Sn4", "space_group": "Pnma", "property": "Mössbauer parameters", "of": {"nucleus": "119Sn"}, "method": {"name": "r²SCAN", "program": "our DFT code", "known_error": "In our tests its isomer shifts missed 27 measured ones by 0.12 mm/s on average, and its splittings were typically a quarter off, and too large for tin(II)."}, "notes": ["The parameters are for atoms at rest. Velocities are for the γ ray of 23.87 keV. The splitting has the sign of eQVzz, for the excited level's tabulated quadrupole moment Q of −132 mb (Stone, IAEA, INDC(NDS)-0833, 2021). A site's number counts its element's sites in the structure's order.", "The isomer shift is against CaSnO₃ or SnO₂, from the density at the nucleus by a straight line that is fitted to the measured shifts of 27 sites. How well it ranks similar crystals hasn't been tested. Any hyperfine field from the 4f moments of Pr is left out.", "Spin–orbit coupling is left out, which can move the gradients at and beside Sn. In our tests it moved some heavy elements' by next to nothing, and Bi's in Bi₂Se₃ by over half.", "The remaining notes are on the crystal's structure and ground state.", "Pr is calculated as trivalent, with its 4f electrons held in the core, so their moment and levels are left out. Its PAW file is pslibrary's, regenerated with an added f projector that was set by agreement with VASP.", "The ground state's values with spin–orbit coupling are our DFT code's without it, plus the changes that VASP finds in r²SCAN, since our DFT code can't add it with our PAW files that hold 4f electrons in the core."], "values": {"sites": {"Sn1": {"isomer_shift_mm_per_s": 1.87, "quadrupole_splitting_mm_per_s": 0.67, "Vzz_1e21_V_per_m2": -8.13, "asymmetry": 0.05, "Vzz_axis": "at 19° to its shortest bond (to Rh)"}, "Sn2": {"isomer_shift_mm_per_s": 1.9, "quadrupole_splitting_mm_per_s": -1.27, "Vzz_1e21_V_per_m2": 15.2, "asymmetry": 0.23, "Vzz_axis": "at 87° to its shortest bond (to Rh)"}, "Sn3": {"isomer_shift_mm_per_s": 1.8, "quadrupole_splitting_mm_per_s": -0.65, "Vzz_1e21_V_per_m2": 7.81, "asymmetry": 0.15, "Vzz_axis": "towards a neighbouring Rh"}, "Sn4": {"isomer_shift_mm_per_s": 1.94, "quadrupole_splitting_mm_per_s": -1.36, "Vzz_1e21_V_per_m2": 16.2, "asymmetry": 0.26, "Vzz_axis": "at 89° to its shortest bond (to Rh)"}}, "mean_isomer_shift_mm_per_s": 1.88}, "structure": {"cell": {"a": 18.576, "b": 4.497, "c": 7.222}, "sites": [["Pr", "4c", 0.1417, 0.25, 0.0004], ["Rh", "4c", 0.2121, 0.25, 0.5154], ["Rh", "4c", 0.4662, 0.25, 0.7529], ["Sn", "4c", 0.067, 0.25, 0.4773], ["Sn", "4c", 0.3038, 0.25, 0.2214], ["Sn", "4c", 0.3187, 0.25, 0.8031], ["Sn", "4c", 0.4687, 0.25, 0.3678]], "relaxed_in": "r²SCAN", "starting_structure": "a calculated one from the Materials Project"}, "ground_state": {"method": "r²SCAN", "program": "our DFT code", "energy_above_hull_meV_per_atom": 0, "magnetic_order_without_4f_moments": "none"}, "notes_on_the_results": {"notes": ["By Löwdin's projections, Sn1's valence shell holds 1.42 s and 2.50 p electrons, of which the p orbital along the axis of Vzz holds 0.87 electrons, and the two across it 0.81 each on average; Sn2's valence shell holds 1.37 s and 2.67 p electrons, of which the p orbital along the axis of Vzz holds 0.80 electrons, and the two across it 0.94 each on average; Sn4's valence shell holds 1.37 s and 2.65 p electrons, of which the p orbital along the axis of Vzz holds 0.78 electrons, and the two across it 0.94 each on average. These counts move charge from anions to cations, so they compare only between sites with like neighbours, and to about 0.03 electron. In our tests an imbalance of under 0.2 electron followed the gradient poorly. In a few test crystals an s electron was worth about +3.6 mm/s of shift, and a p electron −0.4."]}, "run_times": {"this_property": ["Our DFT code, r²SCAN single point with electric field gradients, 2 runs (28 atoms): 28 s (100 k-points) and 45 s (160 k-points) on 16 vCPUs (Intel Xeon).", "Our DFT code, r²SCAN single point (28 atoms, 160 k-points): 73 s on 16 vCPUs (Intel Xeon).", "Together these used 39 vCPU-minutes."]}}